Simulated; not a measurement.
{"material": "amorphous Sc₀.₉Ta₀.₁O₁.₃₇N₀.₁₅ on monolayer WSe₂", "family": "amorphous insulators on monolayer channels", "design": {"channel": "WSe2", "host": "Sc", "guest": "Ta", "share": 0.1, "nitrogen": 0.1}, "what": "one periodic stack of amorphous Sc₀.₉Ta₀.₁O₁.₃₇N₀.₁₅ and monolayer WSe₂, with two interfaces", "formula": "Sc45Ta5W12H8N8O72Se24", "method": "A stack is periodic, with one perfect trigonal prismatic sheet of 12 formula units between the two faces of a film of the insulator. The film was melted and quenched alone by the learned potential PET-MAD, with every mass set to 25 u, and four hydrogens on each face, which extra anions balance (two H₂O in an oxide). Restraints kept it within 21 Å, the anions apart, and each hydrogen on an anion near its face. That potential, with D3's dispersion, laid the sheet on the film and set the stack's height. Then r²SCAN+rVV10 relaxed its atoms for up to about eight steps at Γ, and r²SCAN at one other k-point lined up the sheet and the film's middle by the potentials at their atoms. The insulator's edges are medians over 6 cells of the glass alone, which PET-MAD quenched and r²SCAN relaxed. They are from PBE0 with 1/ε∞ of exact exchange, in one snapshot of PET-MAD's zero-point and 300 K vibrations. The sheet is cut from the 2H crystal, as r²SCAN+rVV10 relaxes that. Its edges are the free sheet's in HSE06, each moved as spin–orbit coupling moves r²SCAN's. The code is our DFT code, but for the crystal, the spin–orbit shifts and the glass's ε∞, which are VASP's.", "check_against_measurements": {"summary": "This method failed its check, against 20 barriers for holes by photoemission on MoS₂ and WS₂ of one or more layers. A change of insulator was 1.31 eV off (root mean square), where 0.5 was allowed and predicting no change gives 1.28. The values were 1.0 eV off, and the worst, one each of TiO₂ and ZnO, 2.5 eV. Three changes of channel on silica were 0.95 eV off, against 0.57. Six conduction edges by internal photoemission were from 0.4 eV too low to 1.4 eV too high. These figures are from before hydrogen was tethered to the anions in the melt. The channel's gap, which the barrier for electrons subtracts, is unchecked, as are the density, the permittivity and the bonds.", "properties": {}}, "caveats": ["The barriers rest on the dipoles of the film's faces, which the potential and the assumed amount of hydrogen set, and the standard errors leave that out. The potential feels no long-range field, and nothing keeps a film unpolarised. So a stack's barriers are for the film's middle, between faces whose own can differ by 2 eV. An insulator that is grown on a sheet may meet it quite differently, and its screening of the sheet's gap isn't included.", "A stack has a gap if r²SCAN gives it over 0.3 eV at its one k-point. The others are averaged in, and the mean is unsound if they are the majority.", "By our own rule, a cell is partly crystallised if its cations' strongest Bragg peak is over half a perfect crystal's. Glassy ones have 0.15 to 0.4 of it, and some lie between.", "The hybrid's gaps of these glasses can miss those of real films by about 2 eV either way. Silica's is 9.9 eV against a measured 8.9 (Afanas'ev and Stesmans, 2000).", "The quick quench leaves defects in some films, such as molecules of water, or silicon with under four anions."], "this_stack": {"electron_barrier_ev": 1.779, "hole_barrier_ev": 1.302, "r2scan_gap_at_one_k_point_ev": 2.31}, "mean_of_all_stacks": {"electron_barrier_ev": 1.68, "hole_barrier_ev": 1.401, "percent_with_a_gap": 100.0}, "partly_crystallised": false, "strongest_bragg_peak_of_the_cations": 0.349, "closest_pair_across_without_hydrogen": {"atoms": "Se–N", "angstrom": 3.29}, "hydrogens_on_no_anion": 0, "oxygens_with_two_or_more_hydrogens": 0, "quench_ps": 13.8, "structure_from_learned_potential": {"lattice_angstrom": [[11.424, 0.0, 0.0], [-5.712, 9.894, 0.0], [0.0, 0.0, 25.719]], "sites_fractional": [["W", 0.148, 0.6722, 0.0696], ["Se", 0.8141, 0.3388, 0.0046], ["Se", 0.8144, 0.339, 0.1341], ["W", 0.3146, 0.0052, 0.0695], ["Se", 0.9817, 0.6723, 0.0048], ["Se", 0.9813, 0.6717, 0.1344], ["W", 0.1486, 0.1719, 0.069], ["Se", 0.8139, 0.8383, 0.0065], ["Se", 0.8147, 0.8389, 0.1343], ["W", 0.3151, 0.5059, 0.0694], ["Se", 0.9809, 0.1718, 0.0049], ["Se", 0.9803, 0.1726, 0.1328], ["W", 0.4815, 0.8388, 0.0697], ["Se", 0.1485, 0.5061, 0.0047], ["Se", 0.1479, 0.5051, 0.134], ["W", 0.4815, 0.3386, 0.069], ["Se", 0.148, 0.0048, 0.0046], ["Se", 0.1483, 0.006, 0.1342], ["W", 0.6467, 0.6713, 0.0699], ["Se", 0.3149, 0.3388, 0.0045], ["Se", 0.3151, 0.3388, 0.1336], ["W", 0.8131, 0.0052, 0.0696], ["Se", 0.4816, 0.6724, 0.0048], ["Se", 0.4808, 0.672, 0.1346], ["W", 0.6478, 0.172, 0.0694], ["Se", 0.3151, 0.8386, 0.0049], ["Se", 0.3146, 0.8388, 0.1344], ["W", 0.8147, 0.5056, 0.0694], ["Se", 0.4813, 0.1716, 0.0046], ["Se", 0.4812, 0.1723, 0.1341], ["W", 0.9822, 0.8386, 0.0698], ["Se", 0.6483, 0.5058, 0.0046], ["Se", 0.6473, 0.5047, 0.1337], ["W", 0.981, 0.3399, 0.0691], ["Se", 0.6476, 0.0052, 0.0046], ["Se", 0.6476, 0.0058, 0.1345], ["Sc", 0.5561, 0.2605, 0.4636], ["Sc", 0.5295, 0.0883, 0.6814], ["O", 0.1327, 0.5436, 0.4107], ["O", 0.1452, 0.0793, 0.7949], ["O", 0.2803, 0.9987, 0.3204], ["O", 0.4117, 0.8398, 0.342], ["Sc", 0.3629, 0.9536, 0.4749], ["O", 0.1263, 0.5878, 0.6826], ["Sc", 0.5541, 0.2347, 0.7952], ["Sc", 0.8472, 0.4045, 0.4293], ["Sc", 0.1709, 0.9121, 0.6789], ["O", 0.5365, 0.8457, 0.4289], ["O", 0.4237, 0.4843, 0.2731], ["Sc", 0.5401, 0.7757, 0.5061], ["O", 0.4949, 0.9511, 0.628], ["O", 0.5104, 0.3743, 0.7506], ["O", 0.0761, 0.5624, 0.7828], ["Sc", 0.0498, 0.1206, 0.7412], ["O", 0.1539, 0.3504, 0.6061], ["O", 0.6677, 0.6524, 0.3565], ["O", 0.7015, 0.578, 0.5899], ["O", 0.1765, 0.6063, 0.5656], ["O", 0.2086, 0.8439, 0.6137], ["O", 0.159, 0.6777, 0.3014], ["O", 0.8034, 0.4714, 0.7249], ["O", 0.6849, 0.8189, 0.5635], ["O", 0.9925, 0.2824, 0.7192], ["O", 0.178, 0.0278, 0.4243], ["O", 0.0308, 0.7765, 0.3648], ["Sc", 0.0415, 0.6238, 0.6188], ["Ta", 0.2085, 0.8248, 0.3456], ["N", 0.9406, 0.3756, 0.4954], ["O", 0.8799, 0.7052, 0.7893], ["N", 0.854, 0.9499, 0.7434], ["Sc", 0.5874, 0.0281, 0.3843], ["Ta", 0.5698, 0.5013, 0.3095], ["Ta", 0.881, 0.9338, 0.5405], ["Sc", 0.722, 0.3426, 0.302], ["O", 0.659, 0.8394, 0.6664], ["Sc", 0.8571, 0.8529, 0.6761], ["Ta", 0.4803, 0.9106, 0.8095], ["Sc", 0.5028, 0.5498, 0.7291], ["O", 0.4049, 0.296, 0.4344], ["Sc", 0.1481, 0.3708, 0.4044], ["O", 0.4247, 0.4181, 0.5375], ["N", 0.6978, 0.5015, 0.2635], ["Sc", 0.2258, 0.1895, 0.4764], ["O", 0.6946, 0.6426, 0.691], ["O", 0.4551, 0.0847, 0.4138], ["O", 0.6552, 0.1792, 0.748], ["O", 0.478, 0.4543, 0.6538], ["O", 0.3602, 0.6208, 0.4834], ["O", 0.6953, 0.4629, 0.4415], ["Sc", 0.6967, 0.4799, 0.6572], ["Sc", 0.1633, 0.4176, 0.6814], ["O", 0.9767, 0.7326, 0.6694], ["N", 0.6647, 0.3472, 0.5357], ["Sc", 0.8622, 0.1818, 0.3252], ["N", 0.3797, 0.1268, 0.5175], ["O", 0.5569, 0.2677, 0.6484], ["O", 0.8473, 0.4843, 0.3555], ["Sc", 0.2548, 0.9964, 0.7885], ["O", 0.9423, 0.6255, 0.452], ["O", 0.8644, 0.4056, 0.6303], ["O", 0.9302, 0.5665, 0.5517], ["Sc", 0.8279, 0.6367, 0.3883], ["O", 0.0914, 0.0661, 0.5378], ["Sc", 0.0508, 0.8324, 0.4513], ["O", 0.4289, 0.66, 0.5848], ["Sc", 0.8584, 0.1631, 0.4541], ["Sc", 0.1065, 0.1555, 0.6198], ["Sc", 0.3433, 0.677, 0.4086], ["O", 0.9302, 0.3031, 0.3884], ["O", 0.7306, 0.1129, 0.6711], ["O", 0.3329, 0.5604, 0.723], ["Ta", 0.82, 0.3377, 0.5564], ["Sc", 0.709, 0.829, 0.413], ["O", 0.4667, 0.894, 0.7362], ["Sc", 0.5879, 0.6545, 0.6176], ["Sc", 0.3836, 0.263, 0.6868], ["O", 0.2537, 0.8113, 0.4169], ["N", 0.8988, 0.002, 0.61], ["N", 0.8814, 0.8494, 0.882], ["O", 0.0369, 0.1637, 0.4324], ["O", 0.6135, 0.6397, 0.7928], ["O", 0.1758, 0.8218, 0.7464], ["O", 0.9101, 0.7925, 0.5217], ["O", 0.8926, 0.8485, 0.4138], ["Sc", 0.8341, 0.3042, 0.7045], ["O", 0.0649, 0.0046, 0.6808], ["O", 0.2129, 0.2109, 0.3504], ["O", 0.9444, 0.06, 0.3091], ["O", 0.5277, 0.3304, 0.3356], ["O", 0.2263, 0.366, 0.4784], ["O", 0.3546, 0.0786, 0.7179], ["Sc", 0.7786, 0.817, 0.8031], ["O", 0.3393, 0.7401, 0.8207], ["Sc", 0.0767, 0.5875, 0.4976], ["O", 0.6667, 0.149, 0.3227], ["Sc", 0.692, 0.99, 0.6092], ["Sc", 0.0309, 0.0398, 0.378], ["O", 0.1245, 0.3869, 0.3225], ["O", 0.7947, 0.9748, 0.4854], ["O", 0.8893, 0.3485, 0.2814], ["Sc", 0.7058, 0.5228, 0.7857], ["O", 0.177, 0.842, 0.5084], ["O", 0.1359, 0.1895, 0.2385], ["O", 0.6537, 0.9234, 0.8111], ["Sc", 0.3531, 0.7912, 0.5884], ["Sc", 0.4721, 0.2903, 0.5728], ["O", 0.3599, 0.5159, 0.3896], ["O", 0.2074, 0.2638, 0.6952], ["O", 0.7658, 0.1539, 0.5604], ["O", 0.6772, 0.3864, 0.8345], ["Sc", 0.9809, 0.6501, 0.741], ["Sc", 0.2214, 0.9941, 0.5612], ["O", 0.4502, 0.8866, 0.5249], ["Sc", 0.2368, 0.328, 0.29], ["Sc", 0.4413, 0.4878, 0.4561], ["Sc", 0.0318, 0.4929, 0.3298], ["N", 0.4303, 0.0426, 0.8286], ["Sc", 0.2616, 0.6814, 0.7457], ["Sc", 0.7716, 0.5744, 0.517], ["O", 0.2865, 0.1475, 0.6169], ["O", 0.6235, 0.6718, 0.4668], ["O", 0.7707, 0.0275, 0.3852], ["Sc", 0.3526, 0.1607, 0.3704], ["Sc", 0.278, 0.4812, 0.5493], ["O", 0.6997, 0.2021, 0.4404], ["Sc", 0.6907, 0.968, 0.7269], ["H", 0.7528, 0.5584, 0.2331], ["H", 0.008, 0.0898, 0.2791], ["H", 0.0985, 0.1916, 0.2052], ["H", 0.425, 0.8213, 0.3066], ["H", 0.982, 0.9138, 0.8765], ["H", 0.0807, 0.5645, 0.82], ["H", 0.8528, 0.881, 0.9141], ["H", 0.8711, 0.7582, 0.8916]]}, "structure_after_r2scan": {"lattice_angstrom": [[11.424, 0.0, 0.0], [-5.712, 9.894, 0.0], [0.0, 0.0, 25.719]], "sites_fractional": [["W", 0.1189, 0.6696, 0.0515], ["Se", 0.7854, 0.3365, 0.9863], ["Se", 0.7854, 0.3365, 0.1165], ["W", 0.2866, 0.0033, 0.0518], ["Se", 0.9521, 0.67, 0.9865], ["Se", 0.952, 0.6693, 0.1165], ["W", 0.1189, 0.1699, 0.0519], ["Se", 0.7834, 0.8343, 0.9876], ["Se", 0.7852, 0.836, 0.1168], ["W", 0.2851, 0.5031, 0.0516], ["Se", 0.9521, 0.1696, 0.9868], ["Se", 0.9514, 0.1699, 0.1166], ["W", 0.4521, 0.8361, 0.0516], ["Se", 0.1187, 0.503, 0.9865], ["Se", 0.1184, 0.5029, 0.1166], ["W", 0.4525, 0.3362, 0.0517], ["Se", 0.1203, 0.0037, 0.9874], ["Se", 0.1192, 0.0026, 0.1166], ["W", 0.6176, 0.6683, 0.0521], ["Se", 0.2855, 0.3363, 0.9868], ["Se", 0.2862, 0.337, 0.1166], ["W", 0.785, 0.0028, 0.0517], ["Se", 0.452, 0.6693, 0.9867], ["Se", 0.4514, 0.6694, 0.1168], ["W", 0.6189, 0.1699, 0.0514], ["Se", 0.2858, 0.8365, 0.9866], ["Se", 0.2856, 0.8359, 0.1166], ["W", 0.7851, 0.5029, 0.0514], ["Se", 0.4524, 0.1698, 0.9864], ["Se", 0.4528, 0.1699, 0.1168], ["W", 0.9522, 0.8363, 0.0518], ["Se", 0.6183, 0.5027, 0.9865], ["Se", 0.6188, 0.5024, 0.1168], ["W", 0.9519, 0.3366, 0.0515], ["Se", 0.6187, 0.0028, 0.9865], ["Se", 0.6186, 0.0031, 0.1165], ["Sc", 0.5579, 0.2573, 0.4681], ["Sc", 0.5385, 0.089, 0.6876], ["O", 0.141, 0.5419, 0.4159], ["O", 0.1564, 0.0815, 0.8005], ["O", 0.2845, 0.9937, 0.3243], ["O", 0.4187, 0.838, 0.3478], ["Sc", 0.3687, 0.9493, 0.4803], ["O", 0.1409, 0.5902, 0.6864], ["Sc", 0.5639, 0.2354, 0.802], ["Sc", 0.8479, 0.4011, 0.434], ["Sc", 0.1806, 0.9133, 0.6837], ["O", 0.5419, 0.8488, 0.4359], ["O", 0.417, 0.4708, 0.2785], ["Sc", 0.5432, 0.7741, 0.512], ["O", 0.5031, 0.9476, 0.6355], ["O", 0.5207, 0.3736, 0.7569], ["O", 0.084, 0.5609, 0.7872], ["Sc", 0.0583, 0.1215, 0.7469], ["O", 0.1638, 0.3491, 0.6116], ["O", 0.6667, 0.6463, 0.3614], ["O", 0.7129, 0.5797, 0.5965], ["O", 0.1833, 0.6046, 0.57], ["O", 0.2143, 0.8421, 0.6182], ["O", 0.1664, 0.6748, 0.3066], ["O", 0.8126, 0.4725, 0.7322], ["O", 0.6915, 0.8189, 0.5682], ["O", 0.0031, 0.2828, 0.7242], ["O", 0.1802, 0.0253, 0.4272], ["O", 0.0361, 0.7703, 0.3701], ["Sc", 0.0495, 0.6233, 0.6241], ["Ta", 0.2145, 0.8212, 0.3505], ["N", 0.943, 0.372, 0.4998], ["O", 0.8898, 0.708, 0.7961], ["N", 0.8617, 0.9483, 0.7488], ["Sc", 0.5937, 0.0304, 0.39], ["Ta", 0.5646, 0.4935, 0.3153], ["Ta", 0.8859, 0.9296, 0.5456], ["Sc", 0.7256, 0.3433, 0.3059], ["O", 0.6664, 0.8349, 0.6717], ["Sc", 0.8664, 0.8496, 0.682], ["Ta", 0.4889, 0.9066, 0.8174], ["Sc", 0.5126, 0.5488, 0.7361], ["O", 0.4058, 0.2915, 0.4386], ["Sc", 0.1571, 0.3712, 0.4085], ["O", 0.4388, 0.4222, 0.5422], ["N", 0.6928, 0.4973, 0.2681], ["Sc", 0.2276, 0.185, 0.4803], ["O", 0.7039, 0.6401, 0.6979], ["O", 0.4572, 0.0818, 0.4189], ["O", 0.664, 0.1835, 0.7531], ["O", 0.4865, 0.4541, 0.6599], ["O", 0.3668, 0.6187, 0.4883], ["O", 0.6953, 0.4628, 0.4465], ["Sc", 0.7067, 0.4791, 0.6637], ["Sc", 0.1753, 0.418, 0.6868], ["O", 0.9854, 0.7321, 0.6753], ["N", 0.6712, 0.345, 0.5404], ["Sc", 0.8655, 0.1823, 0.3293], ["N", 0.3842, 0.1258, 0.5219], ["O", 0.5639, 0.2669, 0.6538], ["O", 0.8508, 0.4823, 0.3606], ["Sc", 0.2636, 0.9944, 0.7935], ["O", 0.945, 0.6205, 0.4571], ["O", 0.8683, 0.4066, 0.6373], ["O", 0.936, 0.5611, 0.5571], ["Sc", 0.8292, 0.6336, 0.3929], ["O", 0.0957, 0.0626, 0.5416], ["Sc", 0.0559, 0.829, 0.4546], ["O", 0.4356, 0.657, 0.5904], ["Sc", 0.8663, 0.1646, 0.4581], ["Sc", 0.1136, 0.1533, 0.6259], ["Sc", 0.3508, 0.6761, 0.4139], ["O", 0.9347, 0.3041, 0.3929], ["O", 0.7392, 0.1102, 0.6782], ["O", 0.3427, 0.5601, 0.7292], ["Ta", 0.8265, 0.3384, 0.5623], ["Sc", 0.7139, 0.8294, 0.4184], ["O", 0.4751, 0.8912, 0.744], ["Sc", 0.5955, 0.6529, 0.6235], ["Sc", 0.393, 0.2632, 0.6928], ["O", 0.2577, 0.8079, 0.4221], ["N", 0.9072, 0.9977, 0.6155], ["N", 0.9391, 0.9264, 0.8747], ["O", 0.0458, 0.1661, 0.4349], ["O", 0.6226, 0.6395, 0.7995], ["O", 0.1851, 0.8216, 0.7511], ["O", 0.9143, 0.7884, 0.5258], ["O", 0.8968, 0.8461, 0.4166], ["Sc", 0.843, 0.3044, 0.7107], ["O", 0.0733, 0.0041, 0.6878], ["O", 0.2154, 0.2032, 0.3506], ["O", 0.9475, 0.0595, 0.312], ["O", 0.532, 0.3263, 0.3413], ["O", 0.2339, 0.3648, 0.4838], ["O", 0.3625, 0.0779, 0.7234], ["Sc", 0.789, 0.8201, 0.8099], ["O", 0.3441, 0.7377, 0.8272], ["Sc", 0.0823, 0.5842, 0.5017], ["O", 0.6714, 0.1508, 0.3283], ["Sc", 0.7016, 0.9903, 0.6154], ["Sc", 0.0346, 0.0384, 0.3809], ["O", 0.1263, 0.381, 0.3275], ["O", 0.808, 0.9781, 0.4899], ["O", 0.8929, 0.3482, 0.2862], ["Sc", 0.7159, 0.5246, 0.7935], ["O", 0.1813, 0.8413, 0.5124], ["O", 0.119, 0.1922, 0.2344], ["O", 0.6637, 0.9218, 0.8179], ["Sc", 0.3591, 0.7875, 0.5962], ["Sc", 0.4789, 0.2895, 0.5781], ["O", 0.3677, 0.5145, 0.3948], ["O", 0.2163, 0.2626, 0.7005], ["O", 0.7726, 0.1545, 0.5675], ["O", 0.6839, 0.3862, 0.8424], ["Sc", 0.989, 0.6521, 0.7475], ["Sc", 0.2255, 0.992, 0.5655], ["O", 0.4525, 0.8829, 0.5323], ["Sc", 0.2275, 0.3159, 0.2897], ["Sc", 0.4512, 0.4863, 0.4612], ["Sc", 0.0356, 0.4899, 0.3347], ["N", 0.4389, 0.04, 0.8334], ["Sc", 0.2712, 0.6817, 0.7513], ["Sc", 0.7779, 0.5723, 0.5226], ["O", 0.2925, 0.1439, 0.6223], ["O", 0.6301, 0.6745, 0.4717], ["O", 0.777, 0.0281, 0.3899], ["Sc", 0.3551, 0.1567, 0.3742], ["Sc", 0.2851, 0.4793, 0.554], ["O", 0.7026, 0.1989, 0.4447], ["Sc", 0.6953, 0.9614, 0.7323], ["H", 0.7406, 0.5503, 0.2357], ["H", 0.0003, 0.084, 0.2793], ["H", 0.1133, 0.1536, 0.2009], ["H", 0.4324, 0.818, 0.3127], ["H", 0.0275, 0.9907, 0.8548], ["H", 0.0882, 0.5593, 0.8245], ["H", 0.9233, 0.9817, 0.9018], ["H", 0.9551, 0.8583, 0.8941]]}, "definitions": "The barrier for holes is the channel's valence edge less the insulator's, and that for electrons is the insulator's conduction edge less the channel's. By our own rule, the glass's valence edge passes over one filled level for every 20 anions, which in oxides usually puts it 0.2 to 0.7 eV under the highest, and with nitrogen can put it further. Its conduction edge passes over up to as many empty levels that are spread over fewer than ten atoms.", "run_times": ["r²SCAN and HSE06 on the channel in our DFT code, 2 runs (3 to 12 atoms): 24 to 45 s each on 16 vCPUs (AMD EPYC, Intel Xeon).", "melt, quench and vibrations of the glass with PET-MAD, 6 runs (106 atoms): 2,129 to 2,845 s each on 4 vCPUs (AMD EPYC).", "r²SCAN relaxation of the glass in our DFT code, 6 runs (106 atoms): 129 to 452 s each on 16 vCPUs (AMD EPYC).", "levels of the glass in our DFT code, once with HSE06 and twice with dielectric-dependent PBE0, 6 runs (106 atoms): 219 to 296 s each on 16 vCPUs (AMD EPYC).", "melt and quench of the film with PET-MAD, 16 runs (138 atoms): 1,621 to 3,573 s each on 4 vCPUs (AMD EPYC).", "relaxation of the sheet on the film with PET-MAD and D3, 16 runs (174 atoms): 411 to 830 s each on 4 vCPUs (AMD EPYC).", "r²SCAN+rVV10 relaxation of the stack in our DFT code, 16 runs (174 atoms): 95 to 420 s each on 16 vCPUs (AMD EPYC, Intel Xeon)."]}